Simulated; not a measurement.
{"formula": "BiMgVO5", "space_group": "P2_1/c", "property": "point defect", "of": {"defect": "V on Mg's site"}, "method": {"name": "HSE06 supercell at one k-point, with the atoms held where r²SCAN left them after a search in PBEsol, and corrected for its size", "program": "VASP 6.6.1, with our DFT code for the band gap and the permittivities, and pydefect 0.10.1 for the correction"}, "notes": ["Charges from +3 to −3 were calculated, in a supercell of 96 atoms whose images lie 10.4 Å apart. There, at one mean-value k-point, away from Γ, VASP relaxed 36 defect structures with PBEsol, and then, with r²SCAN, the best at each charge that the defect held. A relaxation stops, often at its first step in the second functional, once it is predicted to gain under 4 meV more in the first or 8 meV in the second, and that gain is counted. One that runs out of steps may have up to 50 meV left. The size correction (after Kumagai and Oba) uses a static permittivity of 9 to 22 by axis.", "Where V has a partly filled d or f shell, its levels are less sure, since its structures and spins come from semilocal functionals, and a hybrid too can misplace such a shell.", "Only the nearest neighbours are listed, so longer bonds may be left out.", "In such a compound of Bi and V, HSE06's gap may be too wide as well as too narrow, and the levels' depths err with it.", "The remaining notes are on the crystal's structure and ground state.", "With spin–orbit coupling a gap in r²SCAN is usually too narrow, so it needn't be nearer the real one than the gap without."], "caution": "Some of these results are doubtful; see the notes after them.", "values": {"host_band_gap_eV": 4.4, "stable_charges": [3, 2, 1, 0], "further_charges_may_be_stable": true, "transition_levels": [{"charges": "+3/+2", "above_valence_band_eV": 0.71, "below_conduction_band_eV": 3.69}, {"charges": "+2/+1", "above_valence_band_eV": 1.67, "below_conduction_band_eV": 2.73}, {"charges": "+1/0", "above_valence_band_eV": 3.44, "below_conduction_band_eV": 0.96}]}, "structure": {"cell": {"a": 5.31, "b": 11.605, "c": 7.847, "beta": 113.03}, "sites": [["Bi", "4e", 0.0656, 0.0947, 0.1796], ["Mg", "4e", 0.4491, 0.079, 0.8236], ["V", "4e", 0.1897, 0.6492, 0.9732], ["O", "4e", 0.1493, 0.1729, 0.6311], ["O", "4e", 0.2373, 0.0261, 0.9837], ["O", "4e", 0.2569, 0.5731, 0.1741], ["O", "4e", 0.2958, 0.5699, 0.8261], ["O", "4e", 0.3261, 0.7145, 0.5155]], "relaxed_in": "r²SCAN", "starting_structure": "a calculated one from the Materials Project"}, "ground_state": {"method": "r²SCAN", "program": "our DFT code", "energy_above_hull_meV_per_atom": 0, "magnetic_order": "none"}, "notes_on_the_results": {"notes": ["VASP then ran HSE06 on six of the defect's structures and on the perfect cell, with the atoms held. Those are the states that were stable in r²SCAN or might become so, with any other spin that lay lowest in PBEsol but that neither of the two could hold, and the hybrid hasn't tested any other charge. The valence-band top is the perfect cell's highest level, moved by r²SCAN's step from its k-point to the true top, and the gap of 4.4 eV is HSE06's by our DFT code. These values leave out spin–orbit coupling, which narrows the ground state's gap by 0.11 eV.", "The study in r²SCAN has these doubts. At a charge of −3, but for the move of the conduction-band bottom to HSE06's, electrons are bound hardly more deeply than in the perfect crystal, if at all, and may lie on the host. So that charge isn't counted. Whether a charge more negative than 0 is stable isn't known, since that turns on an energy that this method can't give. The hybrid ran only on its structures, so a level beside a charge of −3 isn't settled here either.", "A charge of −3 isn't counted, since its last carriers are probably the band's own, which only so small a cell holds near the defect.", "As the Fermi level rises through the gap, the defect's charge seems to go from +3 to +2, then +1, then 0, then −3. (+3/+2) lies 0.71 eV above the valence-band top and 3.69 eV below the conduction-band bottom. (+2/+1) lies 1.67 eV above the valence-band top and 2.73 eV below the conduction-band bottom. (+1/0) lies 3.44 eV above the valence-band top and 0.96 eV below the conduction-band bottom. (0/−3) isn't settled: at a charge of −2, a further hole may well be held like the one before it, but this method can't show by how much. Whatever that state's energy, the charges −1 and −3 cross 3.36 eV above the valence-band top and 1.03 eV below the conduction-band bottom. The charge of 0 may not be stable at all, since the state at a charge of −2 may lie lower.", "Counting from the valence-band top, the study from r²SCAN's energies, in the same gap, has (+3/+2) at 1.25 eV; (+2/+1) at 1.97 eV; (+1/0) at 3.13 eV; (0/−3) unsettled at 4.02 eV. Not all of that study's levels are settled.", "At a charge of +3, it has 6 O at 1.79 to 2.02 Å, where Mg had 6 O at 2.03 to 2.14 Å. At a charge of +2, with one unpaired electron and 87% of the atoms' spin on one V, it has 6 O at 1.82 to 2.02 Å, where Mg had 6 O at 2.03 to 2.14 Å. At a charge of +1, with two unpaired electrons and 89% of the atoms' spin on one V, it has 6 O at 1.94 to 2.06 Å, where Mg had 6 O at 2.03 to 2.14 Å. At a charge of 0, with three unpaired electrons and 66% of the atoms' spin on one V, it has 6 O at 1.95 to 2.10 Å, where Mg had 6 O at 2.03 to 2.14 Å. At a charge of −3, with four unpaired electrons and 93% of the atoms' spin on five V, it has 6 O at 1.96 to 2.11 Å, where Mg had 6 O at 2.03 to 2.14 Å.", "At a charge of −3, HSE06 leaves a force of 3.8 eV/Å, net of any in the perfect cell, on an atom, so that state might gain up to some tenths of an eV by relaxing.", "These further numbers aren't settled. By HSE06's own states, at +3, +2, +1, 0, −1 and −3, (0/−3) lies 0.85 eV below the conduction-band bottom.", "The remaining notes are on the crystal's structure and ground state.", "Learned potentials relaxed some other structures of this formula and put them higher, and DFT didn't calculate them, so one may still be lower.", "The ground state's band edges weren't searched for again with spin–orbit coupling, so its gap with that may be too wide.", "Without spin–orbit coupling, a wide gap in r²SCAN of an oxide of Bi is typically within about 10% of the measured edge of absorption."], "on_the_method": {"known_error": "This sort of defect wasn't checked systematically, but donors' levels deeper than 0.1 eV were 0.3 eV from measured ones on average, and anion vacancies' 0.5 eV."}}, "run_times": {"this_property": ["Our DFT code, r²SCAN single point (32 atoms, 24 k-points): 20 s on 4 vCPUs (AMD EPYC).", "Our DFT code, HSE06 single point with band energies (32 atoms, 12 k-points, bands at 5 k-points): 3.6 min on 16 vCPUs (AMD EPYC).", "Our DFT code, r²SCAN single point with band energies (32 atoms, 48 k-points, bands at 4 k-points): 12 s on 16 vCPUs (AMD EPYC).", "Our DFT code, r²SCAN DFPT Γ-point phonons, permittivity and Born charges with their ground state (32 atoms, 24 k-points, further k-points of its own for the field's response): 99 s on 16 vCPUs (AMD EPYC).", "pydefect, finite-size charge corrections, 44 runs: 2 to 4 s each on 4 vCPUs, summing to 1.8 min.", "Its runs, timed or not, include those on the perfect crystal, and the semilocal search for the defect's structures."]}}